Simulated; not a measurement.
{"formula": "BiMn2Cl8", "space_group": "P-1", "property": "orbital make-up of the electronic states", "method": {"name": "r²SCAN+U+rVV10 (U = 1.7 eV on Mn), with Löwdin's projections of the states", "program": "our DFT code", "known_error": "In our tests on eleven compounds of Cr to Ni, VASP's U, which acts on other orbitals than our DFT code's, gave the d states 1 to 9 points more of the valence edge, in one made the lowest empty state another band's, and moved the d states' centre up by up to 0.4 eV and the anion's p down by up to 0.6 in the five where those were compared, while another choice of orbitals often changes a share by 10 to 60% of itself."}, "notes": ["Our DFT code projects the states on free atoms' orbitals, made orthogonal by Löwdin's method, and our own script averages over energy, so counts and shares are approximate.", "A shell's centre is the mean energy of the middle 80% of its filled states, over all its element's atoms, and its marks are the means around their 10% and 90% points. Its count includes its share of the bonds, so a formally empty shell has one too.", "Energies are from the valence-band top, and states are counted down to −12 eV, or −17 for Bi 6s, Bi 6p and Cl 3p. A shell may have gaps between its marks, so its centre is a mean and needn't be a level. Weight in a distant band can pull a mark far out, and the centre too.", "The U lowers the filled states of the shell that it acts on and raises the empty ones, so these figures depend on its size.", "The shares of the highest filled and the lowest empty state are means over any states that are degenerate with them. Those within 0.3 eV can differ, since a flatter band nearby can outweigh that state.", "The rest of the states lies in shells that aren't named, such as most elements' outer s, or in no orbital, as between the atoms. Most metals' empty p shells aren't projected on, so their neighbours' counts and shares take in part of that weight.", "These states are calculated without spin–orbit coupling, which would split Bi 6p.", "The remaining notes are on the crystal's structure and ground state.", "In our tests on five chlorides and bromides, the gap in r²SCAN with a U was up to 1.5 eV too narrow.", "r²SCAN+U+rVV10 can choose the wrong magnetic order, or give one to a crystal that really has none."], "caution": "The crystal's structure or ground state is in some doubt; see the notes after the results.", "structure": {"cell": {"a": 3.784, "b": 8.884, "c": 8.976, "alpha": 91.03, "beta": 99.43, "gamma": 94}, "sites": [["Bi", "1a", 0, 0, 0], ["Mn", "2i", 0.2368, 0.3333, 0.4028], ["Cl", "2i", 0.102, 0.2803, 0.1379], ["Cl", "2i", 0.2318, 0.8232, 0.5295], ["Cl", "2i", 0.3327, 0.4639, 0.6508], ["Cl", "2i", 0.446, 0.1081, 0.8143]], "relaxed_in": "r²SCAN+U+rVV10 (U = 1.7 eV on Mn)", "starting_structure": "a calculated one from the Alexandria database"}, "values": {"filled_shells": {"Bi 6s": {"electrons_per_atom": 2.0, "centre_eV": -9.4, "lower_mark_eV": -13.5, "upper_mark_eV": -1.6}, "Bi 6p": {"electrons_per_atom": 1.8, "centre_eV": null, "lower_mark_eV": null, "upper_mark_eV": -2.9}, "Mn 3d": {"electrons_per_atom": 5.1, "centre_eV": -3.53, "lower_mark_eV": -4.7, "upper_mark_eV": -1.2}, "Cl 3p": {"electrons_per_atom": 5.5, "centre_eV": -2.45, "lower_mark_eV": -4.4, "upper_mark_eV": -1.0}}, "shares_within_0.3_eV_of_the_valence_band_top_percent": {"Cl 3p": 63, "Mn 3d": 35, "the rest": 2}, "shares_within_0.3_eV_of_the_conduction_band_bottom_percent": {"Cl 3p": 64, "Mn 3d": 34, "Bi 6p": 1, "the rest": 2}, "shares_of_the_highest_filled_state_percent": {"Cl 3p": 63, "Mn 3d": 34, "Bi 6s": 1, "the rest": 2}, "shares_of_the_lowest_empty_state_percent": {"Cl 3p": 61, "Mn 3d": 35, "Bi 6p": 2, "the rest": 2}}, "ground_state": {"method": "r²SCAN+U+rVV10", "program": "our DFT code", "energy_above_hull_meV_per_atom": 58, "magnetic_order": "antiferromagnetic"}, "notes_on_the_results": {"notes": ["Part of Bi 6p lies far down, among the s bands, which pull its lower mark down to −14.8 eV, and can pull its centre too, which comes out at −5.36 eV, so neither is given as a value.", "The remaining notes are on the crystal's structure and ground state.", "The electrons with a U may settle in several states, and this is the lowest that a search found in this cell."]}, "run_times": {"this_property": ["Our DFT code, r²SCAN+U+rVV10 single point with density of states (22 atoms, 80 k-points, 392-point k-mesh for the density of states, spin-polarised): 5.9 min on 16 vCPUs (Intel Xeon)."]}}